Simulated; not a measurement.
{"formula": "MgCr3O9", "space_group": "Cc", "property": "magnetic ordering temperature, exchange couplings and magnons", "method": {"name": "r²SCAN+U (U = 1 eV on Cr) fit to collinear orders' energies, with a classical Monte Carlo", "program": "The DFT code and UppASD 6.0.2", "known_error": "On oxides and fluorides with a U it was mostly too low, and came within a quarter of the measured ordering temperature for 7 of 9 in our first test but only 1 of 11 in a second, where it gave 0.1 to 2 times the measured one, and it was far too high for a ferromagnetic iodide."}, "notes": ["These values belong to the calculated collinear order, which may well not be the real one, and another order would have others.", "The couplings are from the energies of collinear orders, with the relaxed crystal held. 24 runs were made, in cells of up to 52 atoms. The k-meshes have 24 to 48 points.", "The magnons are from linear spin-wave theory without anisotropy.", "The Curie–Weiss temperature is much rougher than an ordering temperature, and can have the wrong sign where couplings compete.", "A coupling's neighbours are the number of such pairs that an atom of its first site has, on average.", "With the same couplings, quantum spins S would have mean-field and Curie–Weiss temperatures (S + 1)/S times as large as these classical ones.", "With a U the couplings and magnons may still be too strong. Classical spins order too low, which can hide that in the temperature.", "An element's sites are numbered as they come in the structure.", "The remaining notes are on the crystal's structure and ground state.", "r²SCAN+U can choose the wrong magnetic order, or give one to a crystal that really has none."], "caution": "Some of these results are doubtful; see the notes after them.", "values": {"neel_temperature_K": null, "mean_field_temperature_K": 175, "curie_weiss_temperature_K": -128, "model_keeps_the_order": true, "magnon_bandwidth_meV": 55, "fastest_magnon_speed_km_per_s": 16, "slowest_magnon_speed_km_per_s": 3.6, "mean_spins_with_what_they_induce_μB": {"Cr1": 1.0, "Cr3": 1.0}, "chief_couplings": [{"pair": "Cr1–Cr3", "distance_Å": 3.4, "neighbours": 1, "spins": "opposed", "J_meV": -41.5}, {"pair": "Cr1–Cr3", "distance_Å": 4.38, "neighbours": 1, "spins": "parallel", "J_meV": 4.7}, {"pair": "Cr1–Cr3", "distance_Å": 4.52, "neighbours": 1, "spins": "parallel", "J_meV": 0.36}, {"pair": "Cr1–Cr3", "distance_Å": 4.71, "neighbours": 1, "spins": "parallel", "J_meV": 0.6}, {"pair": "Cr1–Cr3", "distance_Å": 5.65, "neighbours": 1, "spins": "opposed", "J_meV": 0.23}, {"pair": "Cr1–Cr3", "distance_Å": 6.47, "neighbours": 1, "spins": "opposed", "J_meV": 0.16}, {"pair": "Cr1–Cr3", "distance_Å": 7.23, "neighbours": 1, "spins": "parallel", "J_meV": 0.28}, {"pair": "Cr1–Cr1", "distance_Å": 5.21, "neighbours": 2, "spins": "opposed", "J_meV": 0.6}, {"pair": "Cr1–Cr1", "distance_Å": 6.15, "neighbours": 2, "spins": "opposed", "J_meV": 0.2}, {"pair": "Cr1–Cr1", "distance_Å": 7.33, "neighbours": 2, "spins": "opposed", "J_meV": 0.1}, {"pair": "Cr3–Cr3", "distance_Å": 5.27, "neighbours": 2, "spins": "opposed", "J_meV": 1.0}, {"pair": "Cr3–Cr3", "distance_Å": 6.94, "neighbours": 2, "spins": "parallel", "J_meV": 0.15}]}, "structure": {"cell": {"a": 14.083, "b": 6.936, "c": 10.163, "beta": 126.91}, "sites": [["Mg", "4a", 0, 0.2337, 0], ["Cr", "4a", 0.1297, 0.4167, 0.8209], ["Cr", "4a", 0.2606, 0.0494, 0.7687], ["Cr", "4a", 0.3686, 0.3981, 0.6799], ["O", "4a", 0.0296, 0.342, 0.8394], ["O", "4a", 0.0873, 0.4638, 0.1574], ["O", "4a", 0.1438, 0.0447, 0.1061], ["O", "4a", 0.2301, 0.4429, 0.4925], ["O", "4a", 0.2238, 0.2151, 0.8529], ["O", "4a", 0.3397, 0.1154, 0.4012], ["O", "4a", 0.3443, 0.1567, 0.7219], ["O", "4a", 0.3878, 0.4639, 0.3212], ["O", "4a", 0.4733, 0.3916, 0.659]], "relaxed_in": "r²SCAN+U (U = 1 eV on Cr)", "starting_structure": "a calculated one from the Alexandria database"}, "ground_state": {"method": "r²SCAN+U", "program": "dft", "energy_above_hull_meV_per_atom": 113, "magnetic_order": "antiferromagnetic"}, "notes_on_the_results": {"notes": ["They are fitted to E = −Σ J e·e over pairs of unit vectors, so a positive J favours parallel spins. There are 16 couplings, out to 7.3 Å, which take in those of longer bonds. Of the couplings, 4 are too small to tell from none, and taken as none. The fit misses the energies by 0.09 meV per spin, where those energies span 47 meV per spin.", "All of one atom's couplings add up to: Cr1 +45.3, Cr3 +45.3 meV. In such a sum each counts as positive where it favours this order. In the model, parallel spins lie 39 meV per spin above this order, with the structure held.", "In the model this order is stable against every small turn, so no spiral, canting or other order lies lower.", "In a classical Monte Carlo (UppASD) it orders at 11 K, against 175 K in mean field. Many other orders have almost the same energy, and the order in which the simulated sample began may only be frozen in, so the Monte Carlo's figure is an upper bound.", "The remaining notes are on the crystal's structure and ground state.", "In our tests on oxides of tetravalent or pentavalent Cr, so narrow a gap in r²SCAN with a U was typically a quarter of HSE06's. So it may be several times too narrow, though the only one that we could set against measurement was too wide."]}, "run_times": {"this_property": ["r²SCAN+U single point, 24 runs (spin-polarised): from 22 s (26 atoms, 48 k-points) to 1.9 min (52 atoms, 32 k-points) on 16 vCPUs (AMD EPYC), summing to 25 min.", "UppASD, classical Heisenberg Monte Carlo temperature scan with the model's ground state and spin waves (4 spins and 24 couplings per cell, supercells of some thousands of spins): 25 s on 16 vCPUs (Intel Xeon).", "Together these used 6.9 vCPU-hours."]}}